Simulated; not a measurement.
{"formula": "MoSe2", "space_group": "P-6m2", "property": "spin–orbit splittings at the band edges", "method": {"name": "r²SCAN with spin–orbit coupling", "program": "dft", "known_error": "In our tests on 11 semiconductors with no atom heavier than tellurium, r²SCAN's split-off energies were typically 5% under the measured ones (in Carrier and Wei, arXiv:cond-mat/0403409), while its gaps are usually too narrow, and its spin splittings have had only one test against measurement (Sakano et al., arXiv:1205.3005)."}, "notes": ["The bands, and so the gap, were made self-consistent with spin–orbit coupling, with no atom moved.", "Coordinates of k are in the reciprocal axes of the conventional cell.", "The remaining notes are on the crystal's structure and ground state.", "The gap in r²SCAN+rVV10 is typically 20 to 30% too narrow, by our tests."], "caution": "The crystal's structure or ground state is in some doubt; see the notes after the results.", "structure": {"cell": {"a": 3.302, "c": 7.165}, "sites": [["Mo", "1a", 0, 0, 0], ["Se", "2h", "1/3", "2/3", 0.2314]], "relaxed_in": "r²SCAN+rVV10", "starting_structure": "a calculated one from the Alexandria database"}, "values": {"r²SCAN_gap_without_the_coupling_eV": 1.37, "r²SCAN_gap_with_the_coupling_eV": 1.34, "valence_top_at": "A", "conduction_bottom_at": "near k = (0.18, 0.18, 0)", "valence_spin_splitting_meV": 0, "valence_spin_splitting_coefficient_α_eV_Å": "under 0.05", "conduction_spin_splitting_meV": 26}, "measured": ["Measured on MoSe2 (P-6m2): optical gap 1.57 eV (film, 1 layer, 300 K, micro-photoluminescence).", "Measured on MoSe2 (P-6m2): optical gap 1.63 eV (film, 1 layer, 8 K, photoluminescence).", "Measured on MoSe2 (P-6m2): optical gap 1.54 eV (film, 1 layer, room-temperature photoluminescence)."], "ground_state": {"method": "r²SCAN+rVV10", "program": "dft", "energy_above_hull_meV_per_atom": 26, "magnetic_order": "none"}, "notes_on_the_results": {"notes": ["Without the coupling, neither edge is a threefold level that lies clear of the other bands, so no split-off energy is given.", "Spins at the valence edge: the band's two branches lie within 1 meV of each other. Near A they have no splitting that is linear in k, or one with a coefficient under 0.05 eV Å.", "Spins at the conduction edge: the band's two branches lie 26 meV apart, with their spins along [0 0 1]. The edge is a valley away from the k-points at which time reversal makes them meet, so it has no linear coefficient.", "The remaining notes are on the crystal's structure and ground state.", "The crystal lies 26 meV per atom above another structure of this formula, one from the Materials Project in space group R3m.", "Another structure of this formula, one from the Materials Project in space group P6_3/mmc, lies 20 meV per atom below the crystal."]}, "run_times": {"this_property": ["r²SCAN single point, 2 runs (3 atoms): 6 s (196 k-points) and 8 s (726 k-points) on 4 vCPUs (AMD EPYC).", "r²SCAN single point with band energies, 2 runs (3 atoms, 196 k-points): 5 s (bands at 27 k-points) and 9 s (bands at 93 k-points) on 4 vCPUs (AMD EPYC).", "r²SCAN+SOC single point with band energies (3 atoms, 196 k-points, with a search for the band edges over many further k-points): 12 s on 4 vCPUs (AMD EPYC).", "Together these used 2.7 vCPU-minutes."]}}